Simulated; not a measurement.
{"property": "core-level binding energies and their shifts (XPS)", "surface": "AlN(10-10), with one NH₂ on each top Al and one H on each top N", "species": "What this step leaves on the surface.", "step": "First ligand exchange, on AlN(10-10), with one NH₂ on each top Al and one H on each top N: MgCp₂ binds at N–H and loses Cp as CpH", "equation": "N–H* + MgCp₂ → N–Mg(C₅H₅)* + CpH", "notation": "A star marks what is bound to the surface. Cp is cyclopentadienyl.", "molecules": ["MgCp₂, bis(cyclopentadienyl)magnesium", "CpH, cyclopentadiene"], "structure_from": "r²SCAN+rVV10 in our DFT code relaxed it, after a search with a learned potential. In that functional the step's energy is -0.18 eV, where a negative one is downhill. That doesn't show that the step occurs, and the product may have lower forms.", "series": ["Core levels after a step on several surfaces: MgCp₂ binds at X–H and loses Cp as CpH, changing the surface"], "slab": "The slab was cut from the bulk crystal, with 4 bilayers and the same ending on its back. That and the lowest 2 bilayers are held. The best arrangements from annealing with the learned potential PET-MAD-S were at most 0.01 eV lower in DFT. Here its cell has 48 Al, 60 N, 40 H, Mg and 5 C in all, on 0.93 nm², which makes 1.08 of the added species per nm².", "definition": "A binding energy is the energy that takes one electron out of that atom's core shell, with the other electrons relaxed and the nuclei held, as in the main line of an X-ray photoelectron spectrum (XPS). It counts from the clean face's vacuum level, with the substrate's own lines held where they are on the clean face, as spectra are aligned in practice. A measured spectrum counts from the sample's Fermi level, and so lies several eV lower, so it's the distances between the lines here, the substrate's included, that compare with one. A shift is this line less the other, so that a positive one is a higher binding energy. Its initial-state part is the change in the depth of the shell's Kohn–Sham level without a hole, and its final-state part is the rest, which is negative where the hole is better screened. Satellites, multiplets and vibrations are left out.", "method": "Plane-wave PAW DFT in VASP 6.6.1, in r²SCAN, HSE06 and PBEsol, all on that one structure, with a cutoff of 450 eV, real-space projectors, Gaussian smearing of 0.05 eV, the Γ point, and the Coulomb kernel cut off across the vacuum. The PAW files are Al_GW, N_GW, H, Mg_GW and C. Each energy is the difference of two self-consistent total energies, with and without the hole (ΔSCF). The hole is spherical and has no spin, and the rest of the core is frozen. The runs have no spin. The electron leaves the slab. Our own classical correction turns the thin slab, with a hole in every cell, into a thick solid with one hole. It treats the hole as a charge in a layered dielectric (after Komsa and Pasquarello, Phys. Rev. Lett. 110, 095505, 2013), whose permittivity is the slab's own answer to a field in r²SCAN. With a hole the bands' fillings are held, with few or no empty bands, so VASP's warnings of too few bands and of their order are expected. The energy is minimised until a step gains under 3 meV, or for at most 16 steps (twice, if those still gain over 30), in PBEsol from the ground state's orbitals, and then in each other functional from the last one's. That aims at the state which grows out of the ground state, though where the hole pulls an empty level down, electrons can drift into it. Charges are Bader's, from critic2, and count the hole's own. They're only a rough guide to a shift, since a hole makes its atom's basin swell, and the border between two atoms of one element moves easily. So a species' gain of Bader electrons overstates what the hole draws from the slab, most of all where its atom is bonded to the surface. A bond here is a distance within about 0.4 Å of the sum of two covalent radii.", "scale": "The calculation gives only differences, so each functional is made to match one measured line of each element, which no shift depends on: Mg 2p3/2 at 49.5 eV from the Fermi level in magnesium (as given by the X-Ray Data Booklet), with HSE06 made to match r²SCAN on MgCp2 gas instead; C 1s at 290.84 eV in CH4 gas (as given by Wang and Chong, 2025); N 1s at 405.52 eV in NH3 gas (as given by Jana and Herbert, 2023); Al 2p3/2 at 72.7 eV from the Fermi level in aluminium (as given by Preobrajenski et al., 2021), with HSE06 made to match r²SCAN on AlCl3 gas instead. ", "known_errors": "Our lab check was on OH, water and small molecules on oxides, half of them on TiO₂. r²SCAN missed 14 measured shifts between two lines of one element in one sample by 0.30 eV on average, or 11% of their mean size (HSE06 by 0.31 eV and PBEsol by 0.29 eV), and by 1.1 at most, and had the right sign in 14 of the 14 of 0.2 eV or more. It missed 4 distances between lines of unlike elements by 0.34 eV on average, or 0.16% (HSE06 by 0.26 eV and PBEsol by 0.53 eV), and by 0.5 at most. That met our own marks. It had no case like this one, with such a species on this sort of substrate, so these values' errors may be larger. The scale of Mg and Al is set in a metallic crystal, and carries over to other materials less well. On such scales r²SCAN's binding energies of gases were off from measurements by -0.1 to +0.1 eV for Sn, -1.2 to -0.3 eV for Ti, -1.1 to -0.3 eV for Cr, +0.3 to +0.4 eV for Fe and +0.2 to +0.9 eV for Co (at most 0.3%), and no other element was tested. A distance between such a line and another element's has that error too, and shifts between like compounds should be surer. On the molecules by which we chose the PAW files, r²SCAN's shifts differed on average from those of all-electron PySCF, whose whole core relaxes, by 0.29 eV for Mg (12%; 4 molecules; 0.07 eV in the final-state part alone), 0.05 eV for C (1%; 10 molecules; 0.03 eV in the final-state part alone), 0.04 eV for N (1%; 8 molecules; 0.02 eV in the final-state part alone) and 0.15 eV for Al (6%; 6 molecules; 0.09 eV in the final-state part alone). In tests on a few insulators and semiconductors, a line moved by 0.03 eV on average and 0.16 at most with the holes twice as far apart, at the same coverage (21 holes, in PBEsol); by 0.03 eV on average and 0.10 at most with a thicker slab (9 holes, in PBEsol); by 0.01 eV on average and 0.08 at most with a finer k-mesh (15 holes, in PBEsol); by 0.03 eV on average and 0.13 at most with a cutoff of 600 eV and exact projectors (9 holes, in r²SCAN). Between our thin slabs of one compound, the distance of the substrate's own lines from each other varies by up to about 0.4 eV (0.7 in SrTiO₃). No shift of a surface species from a free molecule was checked against measurements, and such a one also has the error of the face's vacuum level. The lines are for this coverage, and include the field of the species in the other cells. In three PBEsol tests outside metals, a quarter of the coverage moved a line by 0.14 to 0.37 eV, or 14 to 27% of the species' change to the vacuum level. A line also depends on its structure: bonds 0.02 Å shorter moved one molecule's Hf 4f by 0.22 eV.", "substrate": {"about": "Its own lines are of a hole on one atom near the clean slab's middle, which is only 6 Å under its outermost atoms, moved by their initial-state shifts to the mean of that element's atoms there.", "binding_energy_eV": {"Al 2p3/2": {"r²SCAN": 77.44, "HSE06": 77.36, "PBEsol": 77.21}, "N 1s": {"r²SCAN": 400.87, "HSE06": 400.94, "PBEsol": 400.94}}, "electronic_permittivity_in_the_slab's_middle_in_r²SCAN": 4.1, "change_of_the_vacuum_level_from_the_clean_face's_in_r²SCAN_eV": 0.51}, "lines": [{"line": "Mg 2p3/2", "atom": "Mg1", "which_is": "Mg in C5H5Mg, bonded to 3 C, and to 2 N of the surface", "atoms_like_it_with_itself": 1, "bond_lengths_ang": {"C": [2.3, 2.36, 2.53], "surface N": [2.05, 2.14]}, "height_over_the_clean_face's_outermost_heavy_atom_ang": 0.3, "binding_energy_eV": {"r²SCAN": 54.91, "HSE06": 55.0, "PBEsol": 54.64}, "shifts": [{"from": "free MgCp2's Mg bonded to 10 C", "eV": {"r²SCAN": -1.75, "HSE06": -1.66, "PBEsol": -1.86}, "initial-state_part_in_r²SCAN_eV": -0.65, "final-state_part_in_r²SCAN_eV": -1.1}], "in_r²SCAN": {"bader_charge_without_and_with_the_hole_e": [1.64, 2.04], "species'_gain_of_bader_electrons_with_the_hole": 0.32, "correction_for_the_hole's_images_already_included_eV": 4.11}}, {"line": "C 1s", "atom": "C2", "which_is": "C in C5H5Mg, bonded to H, 2 C and Mg", "atoms_like_it_with_itself": 3, "bond_lengths_ang": {"H": [1.08], "C": [1.42, 1.43], "Mg": [2.3]}, "height_over_the_clean_face's_outermost_heavy_atom_ang": 2.2, "binding_energy_eV": {"r²SCAN": 288.51, "HSE06": 288.57, "PBEsol": 288.55}, "shifts": [{"from": "free MgCp2's C bonded to H, 2 C and Mg", "eV": {"r²SCAN": -1.46, "HSE06": -1.44, "PBEsol": -1.53}, "initial-state_part_in_r²SCAN_eV": -0.43, "final-state_part_in_r²SCAN_eV": -1.03}], "in_r²SCAN": {"bader_charge_without_and_with_the_hole_e": [-0.27, -1.31], "species'_gain_of_bader_electrons_with_the_hole": 0.11, "range_of_the_like_atoms'_initial-state_shifts_from_this_one_eV": [-0.08, 0.02], "correction_for_the_hole's_images_already_included_eV": 4.36}}, {"line": "C 1s", "atom": "C3", "which_is": "C in C5H5Mg, bonded to H and 2 C", "atoms_like_it_with_itself": 2, "bond_lengths_ang": {"H": [1.08], "C": [1.41, 1.41]}, "height_over_the_clean_face's_outermost_heavy_atom_ang": 2.9, "binding_energy_eV": {"r²SCAN": 288.35, "HSE06": 288.4, "PBEsol": 288.37}, "shifts": [{"from": "free MgCp2's C bonded to H, 2 C and Mg", "eV": {"r²SCAN": -1.62, "HSE06": -1.61, "PBEsol": -1.71}, "initial-state_part_in_r²SCAN_eV": -0.68, "final-state_part_in_r²SCAN_eV": -0.94}], "in_r²SCAN": {"bader_charge_without_and_with_the_hole_e": [-0.16, -1.24], "species'_gain_of_bader_electrons_with_the_hole": 0.11, "range_of_the_like_atoms'_initial-state_shifts_from_this_one_eV": [0.0, 0.14], "correction_for_the_hole's_images_already_included_eV": 4.42}}, {"line": "N 1s", "atom": "N4", "which_is": "surface N bonded to 2 H and Al, and to Mg of the species", "atoms_like_it_with_itself": 1, "bond_lengths_ang": {"H": [1.01, 1.03], "Al": [1.86], "species Mg": [2.05]}, "hydrogen_bonds": ["donated to N, 2.06 Å from the H"], "height_over_the_clean_face's_outermost_heavy_atom_ang": 0.0, "binding_energy_eV": {"r²SCAN": 402.42, "HSE06": 402.45, "PBEsol": 402.36}, "shifts": [{"from": "the substrate's own line", "eV": {"r²SCAN": 1.55, "HSE06": 1.51, "PBEsol": 1.42}, "initial-state_part_in_r²SCAN_eV": 0.5, "final-state_part_in_r²SCAN_eV": 1.05}], "in_r²SCAN": {"bader_charge_without_and_with_the_hole_e": [-1.65, -1.45], "correction_for_the_hole's_images_already_included_eV": 3.96}}, {"line": "N 1s", "atom": "N5", "which_is": "surface N bonded to 3 Al, and to Mg of the species", "atoms_like_it_with_itself": 1, "bond_lengths_ang": {"Al": [1.87, 1.87, 1.88], "species Mg": [2.14]}, "height_over_the_clean_face's_outermost_heavy_atom_ang": -1.7, "binding_energy_eV": {"r²SCAN": 400.54, "HSE06": 400.6, "PBEsol": 400.63}, "shifts": [{"from": "the substrate's own line", "eV": {"r²SCAN": -0.32, "HSE06": -0.33, "PBEsol": -0.31}, "initial-state_part_in_r²SCAN_eV": -0.28, "final-state_part_in_r²SCAN_eV": -0.04}], "in_r²SCAN": {"bader_charge_without_and_with_the_hole_e": [-2.38, -1.76], "correction_for_the_hole's_images_already_included_eV": 3.78}}], "agreement_of_the_functionals": {"shifts_whose_sign_they_agree_on": 5, "shifts_whose_sign_they_disagree_on": 0, "their_mean_span": "0.11 eV, or 8% of the shifts' mean size"}, "clean_face's_top_atoms'_binding_energies_in_r²SCAN_eV": ["N bonded to 2 H and Al, 0.0 Å deep: 401.86", "N bonded to H and 3 Al, 1.8 Å deep: 401.85", "N bonded to 4 Al, 2.7 Å deep: 400.91"], "structure": {"about": "In Å, with z along the outward normal. The atoms with lines are numbered, and the rest of the species and the slab's nearest atoms follow.", "cell_ang": [[10.556, 0.0, 0.0], [-4.685, 8.773, 0.0], [0.0, 0.0, 27.0]], "atoms": ["Mg1 0.00 0.00 0.00", "C2 0.96 -0.87 1.89", "C3 -0.45 0.79 2.58", "N4 -1.22 1.61 -0.32", "N5 0.08 -0.74 -2.01", "C -1.23 -0.34 2.31", "C 0.90 0.48 2.32", "C -0.38 -1.38 1.88", "H -2.31 -0.41 2.42", "H -0.83 1.76 2.90", "H 1.74 1.13 2.45", "H 1.86 -1.45 1.76", "H -0.67 -2.40 1.69", "H -0.94 2.39 0.28", "H -2.16 1.34 0.01", "Al -1.39 1.98 -2.13", "Al -1.53 -0.93 -2.94", "Al 1.11 0.48 -2.98", "Al 0.96 -2.40 -2.04", "H 3.37 -1.30 0.38", "H 0.86 -2.94 0.41", "H -3.33 -0.45 0.24", "H 2.39 -2.95 -0.12", "H -0.49 -4.32 0.01", "H -2.07 -4.21 0.43", "H 1.06 2.95 0.43", "N 1.42 -3.12 -0.40", "H -2.52 3.99 -1.29", "N -1.44 -4.43 -0.33", "N -2.28 3.63 -2.23", "N -3.87 0.24 -0.26", "N 4.06 -1.49 -0.34", "N -0.14 -3.66 -2.98", "N -2.47 0.70 -2.98", "N 2.61 -2.20 -2.99", "N 0.26 2.17 -3.00", "H 2.62 1.05 -1.24"]}, "run_times": ["the ground state of a slab in VASP, in PBEsol and then r²SCAN and then HSE06, with its answer to a field (154 atoms): 1,215 s on 16 vCPUs (AMD EPYC).", "a core hole of a slab in VASP, in PBEsol and then r²SCAN and then HSE06, 5 runs (154 atoms): 425 to 719 s each on 16 vCPUs (AMD EPYC, Intel Xeon)."]}